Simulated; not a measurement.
{"formula": "HgSO4", "space_group": "Pmn2_1", "property": "electric field gradients and quadrupole couplings", "method": {"name": "r²SCAN", "program": "dft", "known_error": "These runs use's own PAW data, which differ from the ground state's."}, "notes": ["The gradients are for atoms at rest. Vzz is the tensor's principal value of largest size. A coupling is the size of eQVzz/h, for the isotope's tabulated quadrupole moment Q (Stone, IAEA, INDC(NDS)-0833, 2021). A site's number counts its element's sites in the structure's order.", "Spin–orbit coupling is left out, which can move the gradients at and beside Hg. In our tests it moved some heavy elements' by next to nothing, and Bi's in Bi₂Se₃ by over half.", "We haven't compared a gradient at Hg with measurement, so the known error doesn't cover it.", "The remaining notes are on the crystal's structure and ground state.", "The gap in r²SCAN is typically 20 to 30% too narrow, by our tests."], "values": {"sites": {"Hg": {"Vzz_1e21_V_per_m2": 20.6, "asymmetry": 0.7, "Vzz_axis": "at 79° to its shortest bond (to O)", "isotope": "201Hg", "quadrupole_coupling_size_MHz": 193, "highest_NQR_line_MHz": 104}, "S": {"Vzz_1e21_V_per_m2": -1.16, "asymmetry": 0.05, "isotope": "33S", "quadrupole_coupling_size_MHz": 1.94, "highest_NQR_line_MHz": 0.971}, "O1": {"Vzz_1e21_V_per_m2": 13.0, "asymmetry": 0.48, "isotope": "17O", "quadrupole_coupling_size_MHz": 8.08, "highest_NQR_line_MHz": 2.33}, "O2": {"Vzz_1e21_V_per_m2": 12.7, "asymmetry": 0.39, "isotope": "17O", "quadrupole_coupling_size_MHz": 7.89, "highest_NQR_line_MHz": 2.3}, "O3": {"Vzz_1e21_V_per_m2": 13.7, "asymmetry": 0.51, "isotope": "17O", "quadrupole_coupling_size_MHz": 8.49, "highest_NQR_line_MHz": 2.44}}}, "structure": {"cell": {"a": 6.627, "b": 4.797, "c": 4.849}, "sites": [["Hg", "2a", 0, 0.1758, 0], ["S", "2a", 0, 0.6768, 0.4889], ["O", "2a", 0, 0.3734, 0.4345], ["O", "2a", 0, 0.7145, 0.7909], ["O", "4b", 0.1775, 0.8139, 0.3566]], "relaxed_in": "r²SCAN", "starting_structure": "a measured one from the Crystallography Open Database"}, "ground_state": {"method": "r²SCAN", "program": "dft", "energy_above_hull_meV_per_atom": 0, "magnetic_order": "none"}, "run_times": {"this_property": ["r²SCAN single point with electric field gradients (12 atoms, 240 k-points): 18 s on 4 vCPUs (Intel Xeon)."]}}